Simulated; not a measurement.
{"formula": "Sr2ZrTiO6", "space_group": "I4/m", "property": "surface energy and band edges", "of": {"face": "(1 1 0)", "terminations": ["Sr2O2, with O at 1.65 Å beneath it as cut", "O, with ZrTiO2 at 0.34 Å beneath it as cut"]}, "method": {"name": "r²SCAN on a slab, with HSE06 for the band edges that are marked so", "program": "dft", "known_error": "In our tests on ten faces, ionisation energies were on average 0.4 eV off in HSE06 and 0.8 in r²SCAN, and up to 1.1 and 1.7 too low (MgO), and seven faces' affinities 0.3 and 0.4 eV off on average, and up to 0.9 and 1.2; the surface energy is untested."}, "notes": ["The band edges are the crystal's own, and leave out the face's states in the gap, which either side may hold.", "The cut breaks 24.7 Sr–O (2.62 to 3.09 Å), 3.1 Ti–O (1.96 Å) and 3.1 Zr–O (2.08 Å) bonds per nm², for the two new faces together.", "The slab's two sides differ, so its energy and stress are their means, and any pair of numbers is in the order of the terminations.", "The slab is bare and stoichiometric. A learned potential (PET-OMat) chose its cut and starting positions, from which r²SCAN relaxed it, with its middle held. A reconstruction may have been missed.", "The remaining notes are on the crystal's structure and ground state.", "In a wide-gap oxide of Ti, V, Nb, Ta, Mo or W, the gap in r²SCAN is typically 0 to 15% below the measured edge of absorption, by our tests."], "structure": {"cell": {"a": 5.642, "c": 8.105}, "sites": [["Sr", "4d", 0, 0.5, 0.25], ["Zr", "2a", 0, 0, 0], ["Ti", "2b", 0, 0, 0.5], ["O", "4e", 0, 0, 0.2571], ["O", "8h", 0.2148, 0.3005, 0]], "relaxed_in": "r²SCAN", "starting_structure": "a calculated one from the Materials Project", "slab": {"atoms": 50, "thickness_A": 19.9, "surface_cell": {"a": 5.69, "b": 5.69, "gamma": 90.9}}}, "values": {"mean_surface_energy_J_per_m2": 1.22, "ionisation_energy_eV": [4.23, 6.21], "electron_affinity_eV": [1.12, 3.1], "ionisation_energy_hse06_eV": [4.92, 6.83], "electron_affinity_hse06_eV": [0.71, 2.63], "filled_surface_states_above_valence_top_eV": 0.93, "mean_tensile_surface_stress_averaged_over_directions_N_per_m": 1.4, "outer_atoms_move_out_from_slab_middle_A": [{"O": 0.0, "Sr": -0.22}, {"O": -0.05}]}, "ground_state": {"method": "r²SCAN", "program": "dft", "energy_above_hull_meV_per_atom": 14, "magnetic_order": "none"}, "run_times": {"this_property": ["The learned potential PET-OMat, first guess at the structure, which DFT may not use (10 atoms): 9 s on 4 vCPUs (AMD EPYC).", "The learned potential PET-OMat, screening and relaxations of candidate slabs, 3 runs (at most 128 atoms): from 80 s (1 face) to 9.5 min (12 faces) on 16 vCPUs (AMD EPYC), summing to 13 min.", "r²SCAN relaxation in a fixed cell, 6 runs (cell with vacuum): from 14 s (30 atoms, 9 k-points, 5 steps) to 28 s (60 atoms, 6 k-points, 8 steps) on 16 vCPUs (AMD EPYC), summing to 2.1 min.", "r²SCAN single point, 6 runs (cell with vacuum): from 15 s (40 atoms, 12 k-points) to 26 s (60 atoms, 12 k-points) on 16 vCPUs (AMD EPYC), summing to 2.1 min.", "r²SCAN single point, 8 runs: from 8 s (10 atoms, 108 k-points) to 41 s (30 atoms, 16 k-points, cell with vacuum) on 4 vCPUs (AMD EPYC), summing to 3.0 min.", "r²SCAN single point with band energies, 3 runs (cell with vacuum): from 36 s (50 atoms, 16 k-points, bands at 20 k-points) to 88 s (60 atoms, 12 k-points, bands at 22 k-points) on 16 vCPUs (AMD EPYC), summing to 2.8 min.", "r²SCAN single point with band energies (10 atoms, 4×4×4 k-mesh, bands at 1 k-point): 7 s on 4 vCPUs (AMD EPYC).", "HSE06 single point with band energies (10 atoms, 4×4×4 k-mesh, bands at 4 k-points): 14 s on 16 vCPUs (AMD EPYC).", "HSE06 single point, 3 runs (cell with vacuum): from 28 s (30 atoms, 9 k-points) to 64 s (40 atoms, 6 k-points) on 16 vCPUs (AMD EPYC), summing to 2.2 min.", "Together these used 6.1 vCPU-hours.", "These runs were for 3 cuts of its faces together."]}}